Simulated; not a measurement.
{"formula": "CsYCdSe3", "space_group": "Cmcm", "property": "point defect", "of": {"defect": "Y vacancy"}, "method": {"name": "HSE06 supercell at one k-point, with the atoms held where r²SCAN+rVV10 left them after a search in PBEsol, and corrected for its size", "program": "VASP 6.6.1, with our DFT code for the band gap and the permittivities, and pydefect 0.10.1 for the correction", "known_error": "This sort of defect wasn't checked systematically, but donors' levels deeper than 0.1 eV were 0.3 eV from measured ones on average, and anion vacancies' 0.5 eV; it binds localised holes less deeply than our study in r²SCAN, by up to 2 eV in the widest gaps."}, "notes": ["Charges from +1 to −3 were calculated, in a supercell of 48 atoms whose images lie 10.2 Å apart. There, at one mean-value k-point, away from Γ, VASP relaxed 32 defect structures with PBEsol, and then, with r²SCAN+rVV10, the best at each charge that the defect held. A relaxation stops, often at its first step in the second functional, once it is predicted to gain under 4 meV more in the first or 8 meV in the second, and that gain is counted. One that runs out of steps may have up to 50 meV left. The size correction (after Kumagai and Oba) uses a static permittivity of 7.0 to 13.3 by axis.", "VASP then ran HSE06 on six of the defect's structures and on the perfect cell, with the atoms held. Those are the states that were stable in r²SCAN or might become so, and the hybrid hasn't tested any other charge. The valence-band top is the perfect cell's highest level, moved by r²SCAN's step from its k-point to the true top, and the gap of 3.1 eV is HSE06's by our DFT code.", "At a charge of −1 or above, the vacancy's holes can bond the anions around it in many ways. So further starting structures brought those anions together, or moved one towards the empty site. The most promising new structures, if any, were also relaxed in r²SCAN+rVV10, and count where it finds them clearly lower. A still lower one isn't ruled out.", "The remaining notes are on the crystal's structure and ground state.", "The gap in r²SCAN+rVV10 is typically 20 to 30% too narrow, by our tests."], "caution": "Some of these results are doubtful; see the notes after them.", "values": {"host_band_gap_eV": 3.14, "stable_charges": [1, -1, -3], "further_charges_may_be_stable": true, "transition_levels": [{"charges": "+1/-1", "above_valence_band_eV": 0.94, "below_conduction_band_eV": 2.2}, {"charges": "-1/-3", "above_valence_band_eV": 1.47, "below_conduction_band_eV": 1.67}]}, "structure": {"cell": {"a": 4.247, "b": 15.82, "c": 11.094}, "sites": [["Cs", "4c", 0, 0.2571, 0.25], ["Y", "4a", 0, 0, 0], ["Cd", "4c", 0, 0.5431, 0.25], ["Se", "4c", 0, 0.9407, 0.25], ["Se", "8f", 0, 0.379, 0.5444]], "relaxed_in": "r²SCAN+rVV10", "starting_structure": "a measured one from the Crystallography Open Database"}, "ground_state": {"method": "r²SCAN+rVV10", "program": "our DFT code", "energy_above_hull_meV_per_atom": 0, "magnetic_order": "none"}, "notes_on_the_results": {"notes": ["As the Fermi level rises through the gap, the defect's charge goes from +1 to −1, then −3. (+1/−1) lies 0.94 eV above the valence-band top and 2.20 eV below the conduction-band bottom. It takes more than one electron at once (negative U), and there the charge 0 lies 0.31 eV higher. (−1/−3) lies 1.47 eV above the valence-band top and 1.67 eV below the conduction-band bottom. It takes more than one electron at once (negative U), and there the charge −2 lies 0.26 eV higher.", "Counting from the valence-band top, the study from r²SCAN+rVV10's energies, in the same gap, has (+1/−1) at 0.77 eV; (−1/−2) unsettled at 1.07 eV; (−2/−3) at 1.55 eV. That study's energy at a charge of −2 isn't plain r²SCAN's, whose self-interaction tends to spread a carrier. The trapped hole's energy is taken from its orbital, as calculated in the same structure without that carrier.", "At a charge of −3, its 6 nearest Se (at first 2.90 to 2.93 Å away) move about 0.25 Å outwards. At a charge of −1, its 6 nearest Se (at first 2.90 to 2.93 Å away) move by up to 0.3 Å outwards and 0.7 Å inwards, and two Se have formed a bond of 2.40 Å. At a charge of +1, its 6 nearest Se (at first 2.90 to 2.93 Å away) move by up to 0.3 Å outwards and 0.7 Å inwards, and 4 atoms have between them formed 2 Se–Se bonds of 2.40 Å.", "With self-interaction taken out, the study in r²SCAN traps a hole 1.55 eV from the valence-band top, at a charge of −2. Methods can differ by half an eV or more on such a carrier, even on one structure.", "The study in r²SCAN has these doubts, which the hybrid hasn't tested. With the Fermi level at the conduction-band bottom, Cd on Y's site and a distant vacancy of Cd together cost 0.7 eV less, so there this vacancy may turn into such a pair.", "HSE06 often makes so wide a gap too narrow, by a few tenths of an eV or, in the widest, by over 2 eV, so levels may lie further from one edge or both than is given, and one just inside the true gap may be missed."]}, "run_times": {"this_property": ["Our DFT code, r²SCAN single point, 2 runs (12 atoms): 15 s (24 k-points) and 19 s (120 k-points) on 4 vCPUs (AMD EPYC).", "Our DFT code, r²SCAN single point with band energies (12 atoms, 24 k-points, bands at 49 k-points): 9 s on 16 vCPUs (Intel Xeon).", "Our DFT code, r²SCAN single point with band energies (12 atoms, 24 k-points, bands at 8 k-points): 12 s on 4 vCPUs (AMD EPYC).", "Our DFT code, HSE06 single point with band energies (12 atoms, 24 k-points, bands at 1 k-point): 77 s on 16 vCPUs (AMD EPYC).", "Our DFT code, r²SCAN single point with band energies (12 atoms, 81 k-points, bands at 4 k-points): 21 s on 4 vCPUs (Intel Xeon).", "Our DFT code, r²SCAN DFPT Γ-point phonons, permittivity and Born charges with their ground state (12 atoms, 40 k-points, further k-points of its own for the field's response): 59 s on 16 vCPUs (AMD EPYC).", "pydefect, finite-size charge corrections, 47 runs: 2 to 5 s each on 4 vCPUs, summing to 1.9 min.", "Its runs, timed or not, include those on the perfect crystal, and the semilocal search for the defect's structures."]}}